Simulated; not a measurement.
{"formula": "Ge7Si9", "space_group": "Pm", "property": "elastic stiffness", "method": {"name": "r²SCAN, from the stresses under strains of about 1% with the atoms relaxed, at 0 K", "program": "dft", "known_error": "In our tests of r²SCAN on semiconductors and insulators without moments, the bulk modulus was typically 6% from the measured one (167 crystals), and the shear modulus 4%, mostly too high (57)."}, "notes": ["The constants are the independent ones, in Voigt's notation, with x along a and y in the plane of a and b.", "The first three moduli are a polycrystal's, as Hill's means of Reuss's and Voigt's bounds, and they give the sound speeds and the Debye temperature. The hydrostatic bulk modulus is a single crystal's, in the limit of zero pressure. The minimum conductivity is Cahill's estimate of what vibrations alone would carry in the same solid fully disordered, at high temperature, and isn't the crystal's.", "An elastically stable crystal can still have unstable vibrations."], "structure": {"cell": {"a": 5.534, "b": 3.914, "c": 31.312, "beta": 89.98}, "sites": [["Ge", "1a", 0, 0, 0], ["Ge", "1a", -0.0007, 0, 0.2492], ["Ge", "1a", -0.0011, 0, 0.5006], ["Ge", "1a", -0.0005, 0, 0.7494], ["Ge", "1a", 0.7393, 0, 0.3125], ["Ge", "1a", 0.7395, 0, 0.5642], ["Ge", "1a", 0.751, 0, 0.0647], ["Ge", "1a", 0.7498, 0, 0.814], ["Ge", "1a", 0.9892, 0, 0.3768], ["Ge", "1b", 0.2397, 0.5, 0.8778], ["Ge", "1b", 0.24, 0.5, 0.6261], ["Ge", "1b", 0.2502, 0.5, 0.3763], ["Ge", "1b", 0.489, 0.5, 0.0646], ["Ge", "1b", 0.4895, 0.5, 0.813], ["Si", "1a", 0.7399, 0, 0.4392], ["Si", "1a", 0.7406, 0, 0.9384], ["Si", "1a", 0.7417, 0, 0.1875], ["Si", "1a", 0.7403, 0, 0.6878], ["Si", "1a", 0.9883, 0, 0.6268], ["Si", "1a", 0.9896, 0, 0.8776], ["Si", "1a", 0.9987, 0, 0.1275], ["Si", "1b", 0.2414, 0.5, 0.1279], ["Si", "1b", 0.2506, 0.5, 0.0006], ["Si", "1b", 0.2496, 0.5, 0.7493], ["Si", "1b", 0.2508, 0.5, 0.25], ["Si", "1b", 0.25, 0.5, 0.5007], ["Si", "1b", 0.4897, 0.5, 0.3122], ["Si", "1b", 0.4886, 0.5, 0.563], ["Si", "1b", 0.4982, 0.5, 0.1883], ["Si", "1b", 0.4989, 0.5, 0.4394], ["Si", "1b", 0.4983, 0.5, 0.6882], ["Si", "1b", 0.4992, 0.5, 0.9395]], "relaxed_in": "r²SCAN", "starting_structure": "a calculated one from the Open Quantum Materials Database"}, "values": {"bulk_modulus_GPa": 86.0, "shear_modulus_GPa": 63.8, "young_modulus_GPa": 153, "poisson_ratio": 0.2, "elastically_stable": true, "elastic_constants_GPa": {"C11": 150, "C12": 53.8, "C13": 53.6, "C22": 180, "C23": 25.5, "C33": 179, "C44": 48.4, "C55": 76.8, "C66": 76.5, "C15": 0.2, "C25": 0.1, "C35": 0.0, "C46": 0.1}, "density_g_per_cm3": 3.73, "hydrostatic_bulk_modulus_GPa": 86.0, "bulk_modulus_bounds_GPa": [86.0, 86.0], "shear_modulus_bounds_GPa": [62.2, 65.4], "universal_anisotropy_index": 0.26, "bulk_over_shear_modulus": 1.35, "young_moduli_along_x_y_z_GPa": [122, 160, 159], "linear_compressibilities_along_x_y_z_per_TPa": [3.89, 3.85, 3.88], "longitudinal_sound_speed_km_per_s": 6.78, "transverse_sound_speed_km_per_s": 4.14, "mean_sound_speed_km_per_s": 4.57, "debye_temperature_K": 491, "minimum_lattice_thermal_conductivity_W_per_m_K": 1.1}, "ground_state": {"method": "r²SCAN", "program": "dft", "energy_above_hull_meV_per_atom": 8, "magnetic_order": "none"}, "notes_on_the_results": {"notes": ["The remaining notes are on the crystal's structure and ground state.", "At its size, the gap in r²SCAN is typically 20 to 40% too narrow, by our tests, and can be under half the real one."]}, "run_times": {"this_property": ["r²SCAN relaxation in a fixed cell for the elastic constants, 8 runs (32 atoms, 80 k-points): from 82 s to 3.5 min (both of those: 4 steps) on 16 vCPUs (Intel Xeon), summing to 21 min."]}}